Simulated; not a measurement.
{"formula": "SiAs", "space_group": "C2/m", "property": "point defect", "of": {"defect": "C on As's site", "site": ["As", "4i", 0.3342, 0, 0.3282]}, "method": {"name": "HSE06 supercell at one k-point, with the atoms held where r²SCAN+rVV10 left them after a search in PBEsol, and corrected for its size", "program": "VASP 6.6.1, with our DFT code for the band gap and the permittivities, and pydefect 0.10.1 for the correction", "known_error": "Only two deep acceptors' levels were checked, which were 0.06 and 0.13 eV deeper than measured."}, "notes": ["Only the nearest neighbours are listed, so longer bonds may be left out.", "The remaining notes are on the crystal's structure and ground state.", "The gap in r²SCAN+rVV10 is typically 20 to 30% too narrow, by our tests."], "structure": {"cell": {"a": 16.235, "b": 3.67, "c": 9.63, "beta": 107.04}, "sites": [["Si", "4i", 0.0665, 0, 0.0901], ["Si", "4i", 0.2629, 0, 0.7063], ["Si", "4i", 0.368, 0, 0.5853], ["As", "4i", 0.0383, 0, 0.322], ["As", "4i", 0.3342, 0, 0.3282], ["As", "4i", 0.3496, 0, 0.9524]], "relaxed_in": "r²SCAN+rVV10", "starting_structure": "a calculated one from the Open Quantum Materials Database"}, "values": {"host_band_gap_eV": 1.52, "stable_charges": [0, -1], "transition_levels": [{"charges": "0/-1", "above_valence_band_eV": 0.42, "below_conduction_band_eV": 1.1}]}, "ground_state": {"method": "r²SCAN+rVV10", "program": "our DFT code", "energy_above_hull_meV_per_atom": 0, "magnetic_order": "none"}, "notes_on_the_results": {"notes": ["Charges from +1 to −1 were calculated, in a supercell of 48 atoms whose images lie 9.8 Å apart. There, at one mean-value k-point, away from Γ, VASP relaxed eight defect structures with PBEsol, and then, with r²SCAN+rVV10, the best at each charge that the defect held. A relaxation stops, often at its first step in the second functional, once it is predicted to gain under 4 meV more in the first or 8 meV in the second, and that gain is counted. One that runs out of steps may have up to 50 meV left. The size correction (after Kumagai and Oba) uses a static permittivity of 7.7 to 11.7 by axis. Of three sites it is on the one that is lowest at a charge of −1, by 0.16 and 0.23 eV in PBEsol. Its other charges were started only there, and on another site its levels may differ.", "VASP then ran HSE06 on two of the defect's structures and on the perfect cell, with the atoms held. Those are the states that were stable in r²SCAN or might become so, and the hybrid hasn't tested any other charge. The valence-band top is the perfect cell's highest level, moved by r²SCAN's step from its k-point to the true top, and the gap of 1.5 eV is HSE06's by our DFT code.", "As the Fermi level rises through the gap, the defect's charge goes from 0 to −1. (0/−1) lies 0.42 eV above the valence-band top and 1.10 eV below the conduction-band bottom. No positive state was found to be stable in the gap.", "Counting from the valence-band top, the study from r²SCAN+rVV10's energies, in the same gap, has (0/−1) at 0.39 eV.", "At a charge of −1, it has 3 Si at 1.83 Å, where As had 3 Si at 2.38 Å, and lies 0.9 Å off the site. At a charge of 0, with one unpaired electron and 48% of the atoms' spin on one C, it has 3 Si at 1.85 Å, where As had 3 Si at 2.38 Å, and lies 0.9 Å off the site."]}, "run_times": {"this_property": ["Our DFT code, r²SCAN single point, 2 runs (12 atoms): 6 s (36 k-points) and 26 s (144 k-points) on 4 vCPUs (Intel Xeon).", "Our DFT code, r²SCAN single point with band energies, 5 runs (12 atoms): from 7 s (36 k-points, bands at 15 k-points) to 22 s (36 k-points, bands at 90 k-points) on 4 vCPUs, summing to 61 s.", "Our DFT code, HSE06 single point with band energies (12 atoms, 60 k-points, bands at 4 k-points): 1.9 min on 16 vCPUs (AMD EPYC).", "Our DFT code, r²SCAN DFPT Γ-point phonons, permittivity and Born charges with their ground state (12 atoms, 96 k-points, further k-points of its own for the field's response): 77 s on 16 vCPUs (AMD EPYC).", "pydefect, finite-size charge corrections, 9 runs: 2 to 3 s each on 4 vCPUs (AMD EPYC), summing to 20 s.", "Its runs, timed or not, include those on the perfect crystal, and the semilocal search for the defect's structures."]}}